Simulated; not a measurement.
{"formula": "Cr2GaC", "space_group": "P6_3/mmc", "property": "the thermal expansion, the Grüneisen parameter, and the volume and bulk modulus when warm", "method": {"name": "quasi-harmonic phonons, starting from the crystal as relaxed in r²SCAN", "program": "The DFT code; the learned potential PET-OMat", "settings": {"functional": "r2SCAN", "axes": false}, "run_in": "r²SCAN", "by_quantity": ["bulk modulus: r²SCAN, Reuss's bound at 300 K", "Grüneisen parameter: r²SCAN, quasi-harmonic to first order, at 300 K", "heat capacity: r²SCAN, quasi-harmonic to first order, at constant pressure, with the electrons' part, if any, at 300 K", "linear thermal expansion: r²SCAN, quasi-harmonic to first order, at 300 K; a mean over directions", "mean linear thermal expansion: r²SCAN, quasi-harmonic to first order; a mean over directions"], "in_general": "Phonons at a few wavevectors are calculated with the crystal pulled and pushed, after relaxing it in the chosen functional. Grüneisen's relation gives the expansion, at the volume of 0 K. Further anharmonicity and magnetic disorder are left out. For 50 simple crystals at 300 K, PBEsol and r²SCAN were typically 5–10% off measurement, and one time in ten a quarter off (Adachi, 2009; Corruccini and Gniewek, 1961; others). The DFT code gives the forces and stresses. Our own scripts take the compliance and the phonons by finite differences, and sum over the modes. Learned potentials, on structures that they relaxed, usually guide the choice of wavevectors and swelling.", "caveats": ["Learned potentials only chose its wavevectors and screened its stability.", "Here the full approximation takes each frequency as a straight line in the strain. In our test on seven cubic crystals, a fifth to a third of its rise over the first-order value came from that simplification.", "This first-order formula was chosen here over the full quasi-harmonic one because it matched measured expansions better, and this crystal may have been among those compared."]}, "notes": ["Thermal expansion, quasi-harmonic to first order, in the DFT code with r²SCAN. The phonons are frozen waves at 2 special wavevectors, in supercells of up to 16 atoms, with the crystal pulled and pushed by up to 0.8%. The wavevectors were chosen by the learned potential PET-OMat, which gives 10.5 × 10⁻⁶/K for the mean coefficient, on a structure that the potential relaxed and DFT didn't. In our tests such a set typically missed a denser one's mean coefficient by 1%, and one time in ten by 4%."], "values": {"mean_linear_thermal_expansion_at_300_K_by_r²SCAN_in_10⁻⁶/K": 10.0, "mean_linear_thermal_expansion_from_300_to_1000_K_by_r²SCAN_in_10⁻⁶/K": 11.1, "mean_Grüneisen_parameter_at_300_K_by_r²SCAN": 1.48, "thermal_pressure_coefficient_at_300_K_by_r²SCAN_in_MPa/K": 4.2, "Reuss_bulk_modulus_at_300_K_by_r²SCAN_in_GPa": "136.2 (and 143.6 at 0 K without vibrations)", "heat_capacity_at_constant_pressure_at_300_K_by_r²SCAN_in_J/(K·mol_of_atoms)": 20.6, "volume_at_300_K_with_vibrations_by_r²SCAN_in_Å³_per_atom": "12.01 (and 11.86 without them)", "mean_linear_thermal_expansion_at_300_K_in_the_full_quasi-harmonic_approximation_by_r²SCAN_in_10⁻⁶/K": 10.5, "share_of_the_positive_part_of_the_expansion_at_300_K_that_modes_with_a_negative_Grüneisen_parameter_cancel_by_r²SCAN_in_%": 0}, "structure": {"cell": {"a": 2.963, "c": 12.474}, "sites": [["Cr", "4f", "1/3", "2/3", 0.5834], ["Ga", "2c", "1/3", "2/3", 0.25], ["C", "2a", 0, 0, 0]], "relaxed_in": "r²SCAN", "starting_structure": "a calculated one from the Materials Project"}, "notes_on_the_results": {"notes": ["At 300 K the mean linear coefficient is 10.0 × 10⁻⁶/K. The mean coefficient is 5.8 at 100 K, 8.8 at 200 K, 10.6 at 400 K, 11.0 at 500 K, 11.3 at 700 K, 11.5 at 1000 K and 11.6 at 1300 K, and averages 11.1 from 300 to 1000 K. The modes and the stiffness are kept as at 0 K, so a real crystal's coefficient usually rises further when hot.", "At 300 K the coefficient is the mean Grüneisen parameter, 1.48, times the heat capacity, 2.83 J/(K cm³), over three times the bulk modulus, 139.7 GPa by Reuss's bound, all at the volume that zero-point motion gives at 0 K. The first two multiply to the thermal pressure coefficient, by which the pressure rises at fixed volume: 4.20 MPa/K. The full quasi-harmonic approximation, which lets the crystal soften as it swells, gives 10.5 × 10⁻⁶/K, which is no surer. Here the full approximation takes each frequency as a straight line in the strain. In our test on seven cubic crystals, a fifth to a third of its rise over the first-order value came from that simplification.", "The lowest third of the modes, at 130 cm⁻¹ on average and with 69% of their kinetic energy on Ga, have a Grüneisen parameter of 2.00, and add 5.3 × 10⁻⁶/K to the mean coefficient. For the middle third (243 cm⁻¹, 92% on Cr) those are 1.26 and 3.1, and for the highest (575 cm⁻¹, 69% on C) 1.03 and 1.6. In our test, a finer set of wavevectors typically moved such a parameter by under 0.1, but by up to 0.4, and a frequency by up to 6%. No mode at these wavevectors has a negative Grüneisen parameter.", "Zero-point motion changes the static crystal's volume by +0.65%, and warming to 300 K by a further +0.59%, which makes 12.01 Å³ per atom. That takes the bulk modulus from the static crystal's 143.6 GPa to 136.2. The heat capacity at 300 K is 20.3 J/(K·mol of atoms) at constant volume, and 20.6 at constant pressure. Of each, 0.3 is the electrons'.", "The calculated modes' frequencies follow, in cm⁻¹ at the volume of 0 K, with each one's Grüneisen parameter under an even pressure in brackets. At A, which stands for 25.0% of the zone: 4 × 50 (1.93), 2 × 84 (1.86), 4 × 113 (2.01), 2 × 214 (1.85), 4 × 247 (1.01), 2 × 325 (1.30), 2 × 597 (0.57), 4 × 707 (0.91). At L, which stands for 75.0% of the zone: 2 × 92 (2.87), 2 × 140 (1.97), 2 × 178 (1.64), 2 × 221 (0.86), 2 × 228 (1.74), 2 × 234 (1.28), 2 × 239 (1.37), 2 × 281 (1.08), 2 × 349 (1.24), 2 × 558 (0.85), 2 × 683 (1.06), 2 × 698 (0.95).", "In DFT the crystal is stable at the wavevectors that were calculated, near the volume that zero-point motion gives it, and hasn't been tested elsewhere. The electrons are smeared by 0.25 eV, which can hide an instability that comes from states near the Fermi level. The crystal is stable throughout the zone in the learned potential PET-OMat, on a structure that the potential relaxed and DFT didn't. Left out are defects, melting and other changes of phase, and any anharmonicity beyond the modes' shift with strain. The spins keep their order at 0 K, so what its loss does to the volume, which makes Invar and other magnets shrink, is left out too."], "on_the_method": {"caveats": ["The wavevectors were chosen by the learned potential PET-OMat, which gives 10.5 × 10⁻⁶/K for the mean coefficient, on a structure that the potential relaxed and DFT didn't. In our tests such a set typically missed a denser one's mean coefficient by 1%, and one time in ten by 4%.", "For the middle third (243 cm⁻¹, 92% on Cr) those are 1.26 and 3.1, and for the highest (575 cm⁻¹, 69% on C) 1.03 and 1.6. In our test, a finer set of wavevectors typically moved such a parameter by under 0.1, but by up to 0.4, and a frequency by up to 6%."]}}, "run_times": {"this_calculation": ["The learned potential PET-OMat, relaxation, and quasi-harmonic phonons in supercells (8-atom unit cell): 62 s on 4 vCPUs (Intel Xeon).", "r²SCAN single point, 17 runs (spin-polarised): from 27 s (8 atoms, 1,156 k-points) to 4.0 min (16 atoms, 160 k-points) on 4 vCPUs, summing to 30 min.", "r²SCAN single point, 4 runs (spin-polarised): from 10 s (8 atoms, 1,156 k-points) to 40 s (16 atoms, 154 k-points) on 16 vCPUs (AMD EPYC), summing to 89 s.", "r²SCAN single point (8 atoms, 1,156 k-points, spin-polarised): 3 s on one H100 GPU.", "Together these used 2.5 vCPU-hours and 3 s of an H100."]}}